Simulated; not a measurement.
{"formula": "ZrSeS", "space_group": "P2_1/m", "property": "one free layer's structure and bands, and the energy to peel it off the crystal", "method": {"name": "r²SCAN+rVV10, with HSE06 for the gap that is marked so", "program": "dft", "known_error": "In our tests its exfoliation energies lay within the wide scatter of measurements for three crystals and 35% under the one measurement for a fourth, the gaps of 11 monolayers were on average a fifth narrower than tunnelling spectra give on a substrate (which itself narrows them), and the ionisation energies of three dichalcogenides were within 0.15 eV of the usual values on a substrate, so that with the narrow gaps their affinities came out 0.4 to 0.6 eV too large, while wide-gap BN's ionisation energy was 1.5 eV too small. Those tests were all without HSE06."}, "notes": ["Here k is in the reciprocal vectors of the layer's cell.", "The layer's values leave out spin–orbit coupling.", "The shortest contact between the crystal's layers is Se–Se.", "The layer was relaxed with about 14 Å of vacuum between its images, keeping its symmetry, and wasn't tested for distortions or unstable vibrations. Its cell is converged to about 0.3% by its stress, with any steps made between relaxations in fixed cells.", "The space group and the ground state are the bulk crystal's, as are the sizes of the errors in the later notes, though their warnings about the method hold for the layer too."], "caution": "Some of these results are doubtful; see the notes after them.", "values": {"exfoliation_energy_meV_per_Å2": 17.8, "exfoliation_energy_meV_per_atom": 71, "exfoliation_energy_from_a_better_stacking_meV_per_Å2": 18.1, "layer_band_gap_eV": 1.06, "layer_gap_is_direct": null, "layer_least_direct_gap_eV": 1.12, "layer_least_direct_gap_at": "Γ", "layer_band_gap_hse06_eV": 1.47, "layer_ionisation_energy_eV": 6.27, "layer_electron_affinity_eV": 5.21, "layer_magnetic_order": "none", "layer_thickness_between_outermost_nuclei_Å": 3.19, "layer_strain_when_freed_percent": 0.0, "layer_spacing_in_the_crystal_Å": 6.07, "shortest_contact_between_layers_Å": 3.65}, "structure": {"free_layer": {"layer_group_in_its_standard_setting": "p2_1/m11", "cell": {"a": 3.732, "b": 6.459, "gamma": 90.0}, "columns": ["element", "x", "y", "height_Å"], "atoms": [["Zr", 0.25, 0.7542, -0.018], ["Zr", 0.75, 0.2458, 0.018], ["Se", 0.25, 0.4177, -1.594], ["Se", 0.75, 0.5823, 1.594], ["S", 0.75, 0.9152, -1.415], ["S", 0.25, 0.0848, 1.415]], "relaxed_in": "r²SCAN+rVV10"}, "bulk_crystal": {"cell": {"a": 6.459, "b": 3.732, "c": 6.075, "beta": 90.66}, "sites": [["Zr", "2e", 0.2452, 0.25, 0.0046], ["Se", "2e", 0.5866, 0.25, 0.2603], ["S", "2e", 0.9141, 0.25, 0.7647]], "relaxed_in": "r²SCAN+rVV10", "starting_structure": "a calculated one from the Alexandria database"}}, "ground_state": {"method": "r²SCAN+rVV10", "program": "dft", "energy_above_hull_meV_per_atom": 2, "magnetic_order": "none"}, "notes_on_the_results": {"notes": ["By an estimate from runs of rigid layers, the crystal would gain 0.3 meV/Å² by sliding its layers to another stacking.", "The layer's gap comes out indirect, with its valence top at Γ and its conduction bottom at a point near k = (0.47, 0.5), but by under 0.1 eV, too little for the method to settle.", "In HSE06, by the DFT code, at the same positions and without spin–orbit coupling, the layer's gap is 1.47 eV, direct or nearly so. The crystal's gap in HSE06 is 1.29 eV.", "The remaining notes are on the crystal's structure and ground state.", "At its size, the gap in r²SCAN+rVV10 is typically 20 to 40% too narrow, by our tests, and can be under half the real one."]}, "run_times": {"this_property": ["r²SCAN+rVV10 single point, 10 runs (6 atoms): from 12 s to 22 s (both of those: 270 k-points) on 4 vCPUs (AMD EPYC), summing to 2.6 min.", "r²SCAN+rVV10 single point (6 atoms, 270 k-points): 9 s on 16 vCPUs (AMD EPYC).", "r²SCAN+rVV10 relaxation in a fixed cell, 3 runs (6 atoms, 45 k-points, cell with vacuum): from 7 s (5 steps) to 12 s (6 steps) on 16 vCPUs (AMD EPYC), summing to 28 s.", "r²SCAN+rVV10 single point with band energies (6 atoms, 24 k-points, bands at 68 k-points, cell with vacuum): 13 s on 16 vCPUs (AMD EPYC).", "r²SCAN+rVV10 single point with band energies, 5 runs (6 atoms, 24 k-points, cell with vacuum): from 14 s (bands at 26 k-points) to 19 s (bands at 44 k-points) on 4 vCPUs (AMD EPYC), summing to 80 s.", "HSE06 single point with band energies (6 atoms, 50 k-points, bands at 6 k-points): 24 s on 32 vCPUs (AMD EPYC).", "HSE06 single point with band energies (6 atoms, 108 k-points, bands at 4 k-points): 25 s on 16 vCPUs (AMD EPYC).", "Together these used 49 vCPU-minutes."]}}